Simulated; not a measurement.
{"formula": "MgSb", "space_group": "Pnma", "property": "plasma frequency and Fermi velocity", "method": {"name": "r²SCAN+rVV10", "program": "The DFT code and BoltzTraP2 26.3.1", "known_error": "In our tests on 28 metals, its plasma frequencies missed the measured ones by 13% in the median and were mostly too high, most of all in the magnets Fe and FeSn, at 1.7 and 2.6 times the measured."}, "notes": ["BoltzTraP2 interpolated the bands from 15618 irreducible k-points. The sums over the Fermi surface are at 300 K, without spin–orbit coupling. The plasma frequency is Drude's, unscreened. All electrons are taken to have one mean free path λ, which isn't calculated. Correlations that make electrons heavier are left out."], "caution": "The crystal's structure or ground state is in some doubt; see the notes after the results.", "values": {"plasma_frequency_eV": 5.57, "rms_fermi_velocity_1e5_m_per_s": 13.5, "resistivity_times_mean_free_path_1e-16_ohm_m2": 23.1, "lowest_plasma_frequency_eV": 0.89, "highest_plasma_frequency_eV": 9.06, "resistivity_times_mean_free_path_along_best_axis_1e-16_ohm_m2": 9.77, "resistivity_times_mean_free_path_along_worst_axis_1e-16_ohm_m2": 641}, "structure": {"cell": {"a": 6.343, "b": 4.448, "c": 7.824}, "sites": [["Mg", "4c", 0.1779, 0.25, 0.1038], ["Sb", "4c", 0.0909, 0.25, 0.7484]], "relaxed_in": "r²SCAN+rVV10", "starting_structure": "a calculated one from the Alexandria database"}, "ground_state": {"method": "r²SCAN+rVV10", "program": "dft", "energy_above_hull_meV_per_atom": 96, "magnetic_order": "none"}, "notes_on_the_results": {"notes": ["The plasma frequency is 9.06 eV along a, 3.21 along b and 0.89 along c, with a root mean square of 5.57. On their own k-mesh, these sums have 0.18 states per eV and atom at the Fermi level.", "The resistivity times λ is 9.77 × 10⁻¹⁶ Ω m² along a, 38.5 along b and 641 along c, with a harmonic mean of 23.1.", "The remaining notes are on the crystal's structure and ground state.", "Another structure of this formula, one built by analogy with a form of ZnSb, in space group Pbca, lies 52 meV per atom below the crystal."]}, "run_times": {"this_property": ["r²SCAN+rVV10 single point with band energies, 21 runs (8 atoms, 200 k-points): from 4 s (bands at 168 k-points) to 83 s (bands at 2,603 k-points) on 16 vCPUs, summing to 9.9 min.", "BoltzTraP2, band interpolation and Boltzmann transport, 5 runs (8 atoms, 5 bands): from 6 s (168 irreducible k-points) to 63 s (2,835 irreducible k-points) on 4 vCPUs (AMD EPYC), summing to 96 s.", "BoltzTraP2, band interpolation and Boltzmann transport, 2 runs (8 atoms, 5 bands): 2.9 min (7,560 irreducible k-points) and 15 min (15,618 irreducible k-points) on 32 vCPUs.", "Together these used 12 vCPU-hours."]}}